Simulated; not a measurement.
{"formula": "Mg2Co", "space_group": "Fddd", "property": "electric field gradients and quadrupole couplings", "method": {"name": "r²SCAN", "program": "dft", "known_error": "In our tests on 74 crystals, none a known magnet or with a U, 83 quadrupole couplings lay typically 10% from the measured ones, but small ones can be far off, and in four salts with nearly degenerate d orbitals Fe's Mössbauer splittings were mostly 1.6 to 3 times too large."}, "notes": ["The gradients are for atoms at rest. Vzz is the tensor's principal value of largest size. A coupling is the size of eQVzz/h, for the isotope's tabulated quadrupole moment Q (Stone, IAEA, INDC(NDS)-0833, 2021). A site's number counts its element's sites in the structure's order.", "The gradients are those of the magnetic state, whose order, uneven filling of the orbitals or slight distortion can give a site a gradient or an asymmetry that the structure's symmetry forbids. Where it makes a site's atoms differ, the largest is given. An NQR line leaves out the hyperfine field of that order, which would split it.", "The remaining notes are on the crystal's structure and ground state.", "r²SCAN puts the magnetic metals Cr, Fe and Co too low in energy beside many of their compounds, so one that has been made can seem unstable, most of all where that element is among its competing phases.", "r²SCAN can give a metal moments that are too large, or that the real one lacks, and can choose the wrong order."], "caution": "Some of these results are doubtful; see the notes after them.", "values": {"sites": {"Mg1": {"Vzz_1e21_V_per_m2": -2.83, "asymmetry": 0.23, "isotope": "25Mg", "quadrupole_coupling_size_MHz": 13.6, "highest_NQR_line_MHz": 4.05}, "Mg2": {"Vzz_1e21_V_per_m2": -2.52, "asymmetry": 0.3, "isotope": "25Mg", "quadrupole_coupling_size_MHz": 12.1, "highest_NQR_line_MHz": 3.57}, "Co": {"Vzz_1e21_V_per_m2": 3.01, "asymmetry": 0.17, "Vzz_axis": "towards a neighbouring Co", "isotope": "59Co", "quadrupole_coupling_size_MHz": 30.5, "highest_NQR_line_MHz": 6.52}}}, "structure": {"origin_choice": 2, "cell": {"a": 5.208, "b": 8.704, "c": 18.083}, "sites": [["Mg", "16f", 0.125, 0.2903, 0.125], ["Mg", "16g", 0.125, 0.125, 0.5395], ["Co", "16g", 0.125, 0.125, 0.2519]], "relaxed_in": "r²SCAN", "starting_structure": "a calculated one from the Open Quantum Materials Database"}, "ground_state": {"method": "r²SCAN", "program": "dft", "energy_above_hull_meV_per_atom": 86, "magnetic_order": "ferromagnetic"}, "notes_on_the_results": {"notes": ["By Löwdin's projections, Co's d orbitals hold 8.10 electrons, and dxy + dx²−y² − (dxz + dyz)/2 − dz² is +0.40, with z along the axis of Vzz. These counts move charge from anions to cations, so they compare only between sites with like neighbours, and to about 0.03 electron. A positive imbalance makes Vzz more positive, but uneven p orbitals, which aren't counted, often outweigh it.", "At Mg1 and Mg2, a coarser mesh of k-points may change the gradient by up to a quarter, or by 0.04 × 10²¹ V/m² where it is small."]}, "run_times": {"this_property": ["r²SCAN single point with electric field gradients, 2 runs (12 atoms, spin-polarised): 32 s (448 k-points) and 53 s (960 k-points) on 16 vCPUs (AMD EPYC).", "r²SCAN single point (12 atoms, 448 k-points, spin-polarised): 40 s on 16 vCPUs (AMD EPYC).", "Together these used 33 vCPU-minutes."]}}